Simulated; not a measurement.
{"material": "amorphous Si₈₃Li₁₇ oxide", "nominal_atomic_percent": {"Li": 6.19, "O": 63.57, "Si": 30.24}, "how_its_cells_were_made": "The learned potential PET-MAD-S 1.6 cooled 6 melts of about 99 atoms (starting temperature 4400 to 4500 K) at 120 K/ps, with its pressure corrected to DFT's, to 45% of their starting temperature, and then to 300 K in a few ps. VASP, in r²SCAN+rVV10 without spin, then relaxed each glass's atoms and volume at 0 K. Springs kept the hot anions from pairing. So fast a quench leaves more disorder than a real glass has, and the composition may really crystallise or unmix.", "cell": "Number 6 of 6. One cell's values scatter about the glass's.", "atoms_in_the_cell": {"Li": 6, "O": 63, "Si": 30}, "structure": {"method": "A learned potential's quench, last relaxed in r²SCAN+rVV10 by our DFT code.", "cubic_cell_side_angstrom": 11.27, "positions_angstrom": {"Li": [[6.57, 6.42, 5.4], [4.14, 7.17, 6.87], [5.72, 8.47, 9.46], [6.6, 3.48, 4.73], [0.75, 10.27, 10.79], [6.84, 2.56, 1.63]], "O": [[6.05, 5.06, 1.87], [3.9, 3.73, 2.06], [0.87, 6.47, 8.61], [4.66, 0.97, 11.13], [7.85, 9.18, 1.89], [3.24, 5.31, 8.69], [4.26, 3.16, 9.78], [8.62, 7.59, 6.95], [0.06, 8.7, 7.46], [8.27, 5.02, 8.45], [7.32, 7.34, 9.16], [7.68, 2.75, 7.36], [11.2, 0.62, 3.88], [4.88, 11.11, 3.53], [10.35, 7.67, 4.89], [1.84, 2.17, 1.71], [5.74, 5.3, 9.13], [3.57, 8.75, 3.48], [0.2, 9.29, 3.12], [1.26, 4.16, 9.86], [9.36, 1.03, 5.66], [0.4, 1.82, 10.79], [6.79, 0.31, 1.78], [10.47, 2.38, 1.8], [9.02, 9.82, 5.74], [6.04, 1.37, 8.95], [10.23, 3.99, 11.06], [0.46, 11.27, 1.42], [4.2, 5.43, 11.25], [9.99, 7.65, 9.34], [0.43, 10.97, 6.22], [1.56, 4.12, 3.59], [6.33, 2.18, 3.5], [10.56, 5.01, 2.34], [0.3, 2.28, 6.02], [7.83, 7.88, 4.4], [5.85, 7.86, 2.77], [7.35, 11.09, 4.29], [3.55, 10.18, 10.0], [8.66, 0.9, 8.98], [7.63, 5.64, 11.01], [1.49, 8.67, 9.69], [2.43, 9.83, 7.55], [9.8, 4.18, 6.51], [10.65, 10.45, 9.73], [5.93, 9.85, 11.25], [1.47, 8.67, 5.33], [6.51, 2.91, 11.15], [4.79, 6.94, 5.07], [8.11, 6.6, 2.12], [1.16, 4.36, 7.23], [8.32, 9.63, 8.74], [1.0, 6.79, 3.4], [7.19, 0.25, 6.87], [7.3, 4.83, 5.87], [2.27, 10.96, 3.38], [3.86, 6.31, 2.55], [1.66, 4.92, 1.38], [4.08, 8.06, 8.57], [8.42, 10.73, 11.14], [10.71, 2.88, 8.55], [8.36, 3.99, 1.68], [3.68, 10.25, 1.31]], "Si": [[9.13, 10.76, 9.65], [10.96, 0.91, 5.46], [1.65, 5.08, 8.6], [7.26, 10.32, 0.88], [8.23, 4.23, 7.0], [7.44, 7.91, 2.8], [7.39, 1.34, 8.08], [0.25, 7.93, 8.86], [4.34, 4.77, 9.76], [0.82, 5.34, 2.74], [8.64, 8.08, 8.52], [11.24, 3.21, 10.04], [0.72, 10.82, 2.99], [2.95, 9.11, 8.93], [7.52, 5.34, 1.3], [8.18, 11.2, 5.65], [5.45, 2.14, 10.29], [1.12, 9.59, 6.63], [4.47, 10.66, 11.24], [0.45, 1.6, 1.11], [9.94, 3.85, 1.38], [11.11, 3.43, 7.06], [4.5, 7.42, 3.58], [6.3, 0.62, 3.33], [3.66, 10.26, 2.93], [2.31, 3.62, 2.2], [7.24, 5.72, 9.46], [4.47, 5.18, 1.57], [0.47, 8.09, 4.19], [8.98, 8.24, 5.5]]}}, "density": {"method": "The volume that VASP's r²SCAN+rVV10 gave after the learned potential's quench.", "known_error": "It was 4% from the measured density (root mean square) in 45 oxide glasses and dense films.", "g_per_cm3": 2.2}, "thermal_conductivity": {"method": "Calculated by the harmonic theory of Allen and Feldman, in r²SCAN+rVV10 without spin, by our plane-wave PAW DFT code. That relaxed the cell's atoms again at its volume, to 0.003 eV/Å, and found its force constants by perturbation theory, at 500 eV and Γ. They were interpolated to 4×4×4 wavevectors, with the long-ranged forces of the Born charges. A mode's diffusivity sums its couplings to the others by the heat flux, and we gave that sum's delta function a Gaussian's standard deviation of 1.5 meV, which is four spacings of the lower half of the modes. The modes have Bose–Einstein statistics, and the structure is frozen at every temperature. Anharmonicity, the long free paths of sound waves, any electrons' heat and a film's interfaces are left out.", "known_error": "It usually reads low, and it failed its check on films. For about 55 bulk oxide glasses at room temperature, it gave a median 0.8 of the measured value, and 0.65 to 1.1 for eight in ten. About a quarter of those were measured as diffusivities, which we multiplied by our own heat capacities. For 19 oxide and nitride films the median was 0.8 too, but that range was 0.5 to 1.6, and it predicted the changes between one laboratory's films no better than assuming none. In–Zn and In–Ga–Zn oxides read 0.45 to 0.75, and no oxide of Hf or Zr could be checked. Other temperatures are nearly unchecked, and the cold values can be much lower still, as Si₃N₄'s was at 100 K.", "at_300_k_w_per_m_k": 0.889, "along_x_y_and_z_at_300_k_w_per_m_k": [0.866, 0.892, 0.91], "by_temperature_w_per_m_k": {"100 K": 0.429, "150 K": 0.606, "200 K": 0.731, "250 K": 0.821, "300 K": 0.889, "400 K": 0.983, "500 K": 1.04, "600 K": 1.08}}, "dielectric_response": {"method": "Perturbation theory in r²SCAN+rVV10 by our DFT code, on a shifted 2×2×2 mesh, with the ions' part from the harmonic modes at Γ. One soft mode can dominate that part in a cell.", "known_error": "These weren't themselves checked against measurements. In 356 oxide cells both constants were a median 2% above those of a method in VASP, whose static constant erred by about 25% against measured oxides. That one was 1.6 to 1.8 times too high for five of nine films with much La or Zr, and only 0.4 to 0.6 of the four highest measured constants, those of Nb₂O₅, SrTa₂O₆, LaLuO₃ and a bismuth borate.", "electronic_dielectric_constant": 2.17, "static_dielectric_constant": 4.55, "mean_born_charges_e": {"Li": 1.06, "O": -1.6, "Si": 3.15}}, "run_times": ["r²SCAN+rVV10 relaxation, perturbation theory with a field and Allen–Feldman sums in our DFT code (99 atoms): 404 s on 16 vCPUs (AMD EPYC)."]}